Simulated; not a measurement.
{"formula": "BaInGeF", "space_group": "P4/nmm", "property": "Bader charges", "method": {"name": "r²SCAN+rVV10, with Bader's analysis of the density", "program": "our DFT code", "known_error": "In our tests on over 100 crystals, our DFT code's and VASP's mean charges of an element differed by 0.01 e in the median, and by about 0.3 e at most, in perchlorates, where our DFT code's match a calculation with all the electrons."}, "notes": ["A Bader charge is not an oxidation state: in a salt it's usually smaller, and in an alloy it also counts how the atoms share the space.", "Our own script averages the atoms' charges, and gives any maximum of the density on a bond between two like atoms of a non-metal or metalloid to those atoms.", "Electrons between the atoms, as in an electride, count as an atom's unless the density has a maximum there."], "caution": "The crystal's structure or ground state is in some doubt; see the notes after the results.", "structure": {"origin_choice": 2, "cell": {"a": 4.452, "c": 9.552}, "sites": [["Ba", "2c", 0.25, 0.25, 0.3503], ["In", "2a", 0.75, 0.25, 0], ["Ge", "2c", 0.25, 0.25, 0.8178], ["F", "2b", 0.75, 0.25, 0.5]], "relaxed_in": "r²SCAN+rVV10", "starting_structure": "a calculated one, made by putting other elements into a structure from the Materials Project or the Crystallography Open Database and relaxing it with the learned potential PET-OMat"}, "values": {"mean_charges_e": {"Ba": 1.54, "In": 0.23, "Ge": -0.9, "F": -0.87}, "mean_basin_volumes_Å3": {"Ba": 25.4, "In": 23.5, "Ge": 30.8, "F": 14.9}}, "ground_state": {"method": "r²SCAN+rVV10", "program": "our DFT code", "energy_above_hull_meV_per_atom": 0, "magnetic_order": "none"}, "notes_on_the_results": {"notes": ["The remaining notes are on the crystal's structure and ground state.", "The ground state's bands, in r²SCAN+rVV10, touch or overlap only slightly, and that functional can close a real gap."]}, "run_times": {"this_property": ["Our DFT code, r²SCAN+rVV10 single point with Bader charges (8 atoms, 486 k-points): 25 s on 4 vCPUs (AMD EPYC)."]}}